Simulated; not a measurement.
{"formula": "TaMoIr2", "space_group": "P4/mmm", "property": "Mössbauer parameters", "of": {"nucleus": "193Ir"}, "method": {"name": "r²SCAN", "program": "dft", "known_error": "These runs use's own PAW data, which differ from the ground state's."}, "notes": ["Spin–orbit coupling is left out, which can move the gradients at and beside Ta and Ir. In our tests it moved some heavy elements' by next to nothing, and Bi's in Bi₂Se₃ by over half.", "Where the asymmetry is near 1, the signs and Vzz's axis say little."], "values": {"sites": {"Ir": {"isomer_shift_mm_per_s": 0.96, "quadrupole_splitting_mm_per_s": 0.27, "Vzz_1e21_V_per_m2": 1.61, "asymmetry": 0.81, "Vzz_axis": "along c"}}}, "structure": {"cell": {"a": 3.962, "c": 3.89}, "sites": [["Ta", "1a", 0, 0, 0], ["Mo", "1c", 0.5, 0.5, 0], ["Ir", "2e", 0, 0.5, 0.5]], "relaxed_in": "r²SCAN", "starting_structure": "a calculated one from the Alexandria database"}, "ground_state": {"method": "r²SCAN", "program": "dft", "energy_above_hull_meV_per_atom": 44, "magnetic_order": "none"}, "notes_on_the_results": {"notes": ["The parameters are for atoms at rest. Velocities are for the γ ray of 73 keV. The splitting has the sign of eQVzz, for the ground level's tabulated quadrupole moment Q of +751 mb (Stone, IAEA, INDC(NDS)-0833, 2021).", "By Löwdin's projections in the DFT code, Ir's d orbitals hold 7.89 electrons, and dxy + dx²−y² − (dxz + dyz)/2 − dz² is +0.01, with z along the axis of Vzz. These counts move charge from anions to cations, so they compare only between sites with like neighbours, and to about 0.03 electron. A positive imbalance makes Vzz more positive, but uneven p orbitals, which aren't counted, often outweigh it.", "The isomer shift is against Ir metal, from the density at the nucleus by a straight line that is fitted to the measured shifts of 7 sites. So few sites make the known error itself unsure, and five of them are complex ions, which we calculated in salts of our own choice."]}, "run_times": {"this_property": ["r²SCAN single point with electric field gradients (4 atoms, 15,680 k-points): 2.4 min on 4 vCPUs (Intel Xeon).", "r²SCAN single point with electric field gradients on a coarser k-mesh as a check (4 atoms, 6,300 k-points): 88 s on 4 vCPUs (Intel Xeon).", "r²SCAN single point (4 atoms, 3,528 k-points): 17 s on 4 vCPUs (AMD EPYC).", "Together these used 17 vCPU-minutes."]}}